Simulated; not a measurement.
{"formula": "Rb2CdGaSb2", "space_group": "Ibam", "property": "band gap", "method": {"name": "HSE06, without phonons or spin–orbit coupling, but for the values that name the coupling", "program": "dft", "known_error": "In our tests HSE06 closed several narrow gaps, of up to 0.3 eV, and an optical one of 0.75 eV. A zero can also be false where the real crystal has a lower symmetry."}, "structure": {"cell": {"a": 7.08, "b": 16.102, "c": 7.05}, "sites": [["Rb", "8j", 0.2484, 0.1677, 0], ["Cd", "4a", 0, 0, 0.25], ["Ga", "4b", 0.5, 0, 0.25], ["Sb", "8j", 0.2392, 0.4067, 0]], "relaxed_in": "r²SCAN+rVV10", "starting_structure": "a calculated one from the Alexandria database"}, "values": {"band_gap_eV": 0.0, "band_gap_with_spin_orbit_eV": 0.0}, "ground_state": {"method": "r²SCAN+rVV10", "program": "dft", "energy_above_hull_meV_per_atom": 26, "band_gap_eV": 0.0, "band_gap_with_spin_orbit_eV": 0.0, "magnetic_order": "none"}, "notes_on_the_results": {"notes": ["When HSE06 is made self-consistent with spin–orbit coupling, there is still no gap."]}, "run_times": {"this_property": ["HSE06 single point with band energies (12 atoms, 48 k-points, bands at 5 k-points): 55 s on 16 vCPUs (Intel Xeon).", "r²SCAN+SOC single point with band energies (12 atoms, 64 k-points, with a search for the band edges over many further k-points): 42 s on 16 vCPUs (Intel Xeon).", "HSE06+SOC single point with band energies (12 atoms, 48 k-points, bands at 1 k-point): 4.8 min on 32 vCPUs (Intel Xeon).", "r²SCAN single point (12 atoms, 32 k-points): 16 s on 4 vCPUs (Intel Xeon).", "r²SCAN single point (12 atoms, 243 k-points): 29 s on 16 vCPUs (Intel Xeon).", "r²SCAN single point with band energies (12 atoms, 120 k-points, bands at 98 k-points): 18 s on 16 vCPUs (Intel Xeon).", "Together these used 3.2 vCPU-hours."]}}